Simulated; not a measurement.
{"material": "Cmcm Pd₃Te₂(010) on P4/nmm HfSiS(001)", "family": "joints between two conductors", "design": {"substrate": "HfSiS", "film": "Pd3Te2", "fit": 1}, "method": "One abrupt interface between two stoichiometric slabs in vacuum, at 0 K, with the film strained to the substrate. Indices are on the axes of each space group's standard setting. Each crystal was relaxed beforehand in r²SCAN+rVV10 in VASP. The learned potential PET-MAD ranked its faces and endings, and with D3 chose the arrangement, and but for magnetic metals and some other magnets set the film's thinning and inner displacements and each slab's far face, which DFT holds as they are. r²SCAN+rVV10 in our DFT code (PAW, 480 eV, dipole correction) relaxed up to 6 Å on each side of the interface, and the same atoms of each slab alone, for up to three pairs of endings. The values are those of the pair with the highest work of separation less the cost of its two cuts, which is the potential's less what the bare slabs gain in DFT.", "check_against_measurements": {"summary": "The works were compared with published values for 30 pairs. The 6 pairs of solid elements, whose values rest on estimated surface energies, were 0.27 J/m² off (root mean square), but the 24 of a metal on a carbide, nitride or boride, mostly measured as liquid drops and then raised by 28% (the median by which the solid metals' calculated surface energies exceed their liquids' measured surface tensions), were 1.3 J/m² too high on average, and their differences hardly beat predicting none (1.15 against 1.26 J/m²). The work functions of 41 faces, nearly all of elements, were 0.31 eV off, and 0.11 eV too low on average. Works between other compounds, and the distance, are unchecked. About a fifth of the library was added after this comparison: most of its magnets, ordered alloys and semimetals, every crystal of over 24 atoms, and those with Pr, Nd or a noble gas.", "properties": {"work of separation": {"bar": "missed, with an error in a change of 1.18 J/m², against a bar of 0.45 and 1.44 for predicting no change", "least_change_taken_as_resolved": "1.45 J/m²"}, "contact potential": {"bar": "missed, with an error in a change of 0.41 eV, against a bar of 0.30 and 0.82 for predicting no change", "least_change_taken_as_resolved": "0.45 eV"}}}, "warnings": ["Nothing tests how far the two crystals would react in time, or whether this interface could be grown. Other faces, endings or oxygen contents can give very different values."], "caution": "Some of these results are doubtful; see the notes after them.", "substrate": {"formula": "HfSiS", "space_group": "P4/nmm", "lattice_lengths_A": [3.515, 3.515, 7.999], "face": "(001)", "cells_in_the_ending": 1, "outer_planes_before_relaxing": "S, Hf at 0.9 Å", "on_the_relaxed_bare_face": "each element's outermost atom lies at a depth of 0.0 Å for S, 1.0 Å for Hf and 3.1 Å for Si", "bare_work_function_eV": 4.77}, "film": {"formula": "Pd3Te2", "space_group": "Cmcm", "lattice_lengths_A": [3.875, 12.691, 7.969], "face": "(010)", "cells_in_the_ending": 1, "outer_planes_before_relaxing": "Pd₂, Te₂ at 1.1 Å, Pd₂ at 2.2 Å", "on_the_relaxed_bare_face": "each element's outermost atom lies at a depth of 0.0 Å for Pd and 0.6 Å for Te", "note": "The lattice lengths are the unstrained crystal's, and the bare levels the strained film's.", "bare_work_function_eV": 4.76}, "fit": "2 cells of Pd₃Te₂(010) on 5 of HfSiS(001), with [001] along [120], in 61.8 Å² and 100 atoms; the film is strained by +1.4% and −1.4% in the plane and +0.0% along its normal", "values": {"work_of_separation_J_per_m2": 0.85, "shortest_distance_across_A": 2.33, "contact_potential_eV": -0.01}, "standard_errors": {}, "definitions": {"work_of_separation_J_per_m2": "The energy to part the interface into two relaxed slabs, with the film still strained.", "shortest_distance_across_A": "The shortest distance between an atom of the substrate and one of the film.", "contact_potential_eV": "The film's work function less the substrate's, on the bare faces that join."}, "search": ["the learned potential PET-MAD, with D3's dispersion, relaxed 30 placings of 3 pairs of endings, and has a work of separation of 0.94 J/m² for this one", "HfSiS ends, before relaxing and in one cell of its face, in S, Hf at 0.9 Å", "Pd₃Te₂ ends, before relaxing and in one cell of its face, in Pd₂, Te₂ at 1.1 Å, Pd₂ at 2.2 Å"], "other_endings": ["in the same DFT with Pd₃Te₂ ending in Pd, Te₂ at 0.4 Å, Pd at 0.8 Å, Pd₂ at 2.5 Å, which ranks 0.21 J/m² behind: contact potential +0.18 eV and work of separation 0.63 J/m², with a bare work function of 4.95 eV for Pd₃Te₂ and Pd–S nearest across (its joined cell's furthest atom, of Pd, moved 0.21 Å)", "in the same DFT with Pd₃Te₂ ending in Te, Pd₂ at 1.2 Å, Pd at 2.9 Å (the cut goes through a plane of Te₂, and leaves it partly filled, with Te), which ranks 0.56 J/m² behind: contact potential +0.19 eV and work of separation 0.37 J/m², with a bare work function of 4.96 eV for Pd₃Te₂ and Te–S nearest across (its joined cell's furthest atom, of Te, moved 0.30 Å)"], "bonding": "shortest distance across 2.33 Å (Pd–S, the film's atom first); contacts within 1.17 times their covalent radii and 0.7 Å of both atoms' shortest: Pd–S 6.5 per nm² at 2.33–2.65 Å, Pd–Hf 1.6 per nm² at 3.24 Å", "structure": {"cell_A": [[3.515, 7.03, 0.0], [-7.03, 3.515, 0.0], [0.0, 0.0, 40.32]], "symbols": "S Hf Si Si Hf S S Hf Si Si Hf S S Hf Si Si Hf S S Hf Si Si Hf S S Hf Si Si Hf S S Hf Si Si Hf S S Hf Si Si Hf S S Hf Si Si Hf S S Hf Si Si Hf S S Hf Si Si Hf S Pd Te Te Pd Pd Pd Te Te Pd Pd Pd Te Te Pd Pd Pd Te Te Pd Pd Pd Te Te Pd Pd Pd Te Te Pd Pd Pd Te Te Pd Pd Pd Te Te Pd Pd", "substrate_atoms": 60, "positions_from_the_learned_potential_A": [[-1.76, 3.52, 6.62], [-3.51, 5.27, 7.59], [-3.52, 3.52, 9.7], [-1.76, 5.27, 9.71], [-1.76, 3.51, 11.83], [-3.51, 5.27, 12.72], [-1.76, 3.51, 14.65], [-3.51, 5.27, 15.54], [-3.51, 3.51, 17.66], [-1.76, 5.27, 17.66], [-1.75, 3.54, 19.79], [-3.52, 5.25, 20.77], [-1.76, 7.03, 6.62], [-3.51, 8.79, 7.59], [-3.52, 7.03, 9.7], [-1.76, 8.79, 9.71], [-1.76, 7.03, 11.83], [-3.51, 8.79, 12.72], [-1.76, 7.03, 14.65], [-3.51, 8.79, 15.54], [-3.52, 7.03, 17.68], [-1.76, 8.78, 17.66], [-1.76, 7.03, 19.79], [-3.54, 8.82, 20.8], [-5.27, 3.52, 6.62], [0.0, 1.76, 7.59], [3.51, 7.03, 9.7], [-5.27, 5.27, 9.71], [-5.27, 3.51, 11.83], [0.0, 1.76, 12.72], [-5.27, 3.51, 14.65], [0.0, 1.76, 15.54], [-7.03, 3.51, 17.66], [-5.27, 5.28, 17.67], [-5.25, 3.49, 19.77], [0.01, 1.76, 20.63], [1.76, 3.52, 6.62], [0.0, 5.27, 7.59], [-0.0, 3.52, 9.7], [1.76, 5.27, 9.71], [1.76, 3.51, 11.83], [0.0, 5.27, 12.72], [1.76, 3.51, 14.65], [0.0, 5.27, 15.54], [-0.0, 3.52, 17.67], [1.76, 5.27, 17.66], [1.74, 3.53, 19.79], [-0.01, 5.31, 20.74], [1.76, 7.03, 6.62], [-3.51, 1.76, 7.59], [-0.0, 7.03, 9.7], [-1.76, 1.76, 9.71], [1.76, 7.03, 11.83], [-3.51, 1.76, 12.72], [1.76, 7.03, 14.65], [-3.51, 1.76, 15.54], [-0.01, 7.03, 17.66], [-1.76, 1.76, 17.67], [1.76, 7.0, 19.78], [0.01, 8.75, 20.66], [-1.92, 6.28, 33.7], [-2.8, 8.9, 33.49], [-4.54, 5.42, 33.5], [-3.67, 2.76, 32.96], [-2.58, 4.97, 31.41], [-1.27, 7.59, 31.41], [-3.68, 2.76, 30.33], [-0.17, 5.4, 30.2], [-4.79, 4.92, 29.15], [-2.57, 9.4, 29.15], [-3.76, 7.21, 27.56], [-1.14, 8.07, 27.06], [-2.85, 4.56, 27.07], [-2.04, 1.9, 26.68], [-0.89, 4.02, 25.05], [0.48, 6.49, 25.12], [-2.31, 1.84, 24.05], [-1.8, 6.47, 23.73], [-3.0, 4.16, 22.93], [-1.21, 8.94, 22.67], [1.6, 4.52, 33.7], [0.71, 7.14, 33.49], [-1.03, 3.66, 33.5], [-0.16, 1.0, 32.96], [0.93, 3.21, 31.41], [2.25, 5.83, 31.41], [-0.16, 1.01, 30.33], [-3.68, 7.16, 30.2], [-1.28, 3.17, 29.15], [0.95, 7.64, 29.15], [-0.27, 5.45, 27.57], [2.43, 6.29, 27.07], [0.62, 2.84, 27.09], [-5.53, 3.76, 26.65], [-4.09, 5.98, 25.09], [-3.01, 8.59, 25.0], [-5.61, 3.98, 24.0], [1.53, 4.37, 23.78], [-0.11, 2.44, 22.84], [2.51, 6.74, 22.96]], "relaxed_positions_A": [[-1.76, 3.52, 6.62], [-3.51, 5.27, 7.59], [-3.52, 3.52, 9.7], [-1.76, 5.27, 9.71], [-1.76, 3.51, 11.83], [-3.51, 5.27, 12.72], [-1.76, 3.51, 14.65], [-3.51, 5.27, 15.54], [-3.51, 3.52, 17.69], [-1.76, 5.28, 17.69], [-1.75, 3.55, 19.82], [-3.52, 5.25, 20.81], [-1.76, 7.03, 6.62], [-3.51, 8.79, 7.59], [-3.52, 7.03, 9.7], [-1.76, 8.79, 9.71], [-1.76, 7.03, 11.83], [-3.51, 8.79, 12.72], [-1.76, 7.03, 14.65], [-3.51, 8.79, 15.54], [-3.51, 7.03, 17.7], [-1.76, 8.79, 17.69], [-1.74, 7.04, 19.83], [-3.55, 8.84, 20.83], [-5.27, 3.52, 6.62], [0.0, 1.76, 7.59], [3.51, 7.03, 9.7], [-5.27, 5.27, 9.71], [-5.27, 3.51, 11.83], [0.0, 1.76, 12.72], [-5.27, 3.51, 14.65], [0.0, 1.76, 15.54], [-7.03, 3.52, 17.69], [-5.27, 5.28, 17.69], [-5.25, 3.5, 19.81], [0.02, 1.78, 20.65], [1.76, 3.52, 6.62], [0.0, 5.27, 7.59], [-0.0, 3.52, 9.7], [1.76, 5.27, 9.71], [1.76, 3.51, 11.83], [0.0, 5.27, 12.72], [1.76, 3.51, 14.65], [0.0, 5.27, 15.54], [-0.0, 3.52, 17.68], [1.76, 5.27, 17.69], [1.74, 3.53, 19.82], [-0.01, 5.3, 20.79], [1.76, 7.03, 6.62], [-3.51, 1.76, 7.59], [-0.0, 7.03, 9.7], [-1.76, 1.76, 9.71], [1.76, 7.03, 11.83], [-3.51, 1.76, 12.72], [1.76, 7.03, 14.65], [-3.51, 1.76, 15.54], [0.0, 7.03, 17.69], [-1.76, 1.76, 17.69], [1.76, 7.01, 19.82], [0.01, 8.75, 20.69], [-1.95, 6.29, 33.76], [-2.84, 8.91, 33.55], [-4.58, 5.43, 33.56], [-3.71, 2.77, 33.02], [-2.62, 4.98, 31.47], [-1.3, 7.6, 31.46], [-3.72, 2.78, 30.39], [-0.2, 5.41, 30.26], [-4.83, 4.94, 29.21], [-2.6, 9.41, 29.21], [-3.84, 7.24, 27.59], [-1.19, 8.09, 27.2], [-2.89, 4.56, 27.14], [-2.09, 1.94, 26.72], [-0.83, 4.01, 25.09], [0.54, 6.48, 25.09], [-2.24, 1.84, 24.08], [-1.8, 6.43, 23.79], [-3.05, 4.13, 22.96], [-1.21, 8.89, 22.71], [1.56, 4.53, 33.76], [0.67, 7.15, 33.55], [-1.07, 3.67, 33.56], [-0.2, 1.02, 33.02], [0.89, 3.22, 31.47], [2.21, 5.85, 31.46], [-0.2, 1.02, 30.39], [-3.72, 7.17, 30.26], [-1.32, 3.18, 29.21], [0.91, 7.65, 29.21], [-0.32, 5.46, 27.6], [2.35, 6.33, 27.14], [0.58, 2.83, 27.19], [-5.59, 3.72, 26.75], [-4.09, 5.94, 25.11], [-2.98, 8.51, 25.06], [-5.58, 3.9, 24.13], [1.56, 4.34, 23.83], [0.02, 2.36, 22.9], [2.6, 6.69, 22.93]], "largest_force_eV_per_A": 0.025}, "notes_on_the_results": {"warnings": ["HfSiS has few states at its Fermi level, which its faces, strain or doping can therefore move, and it's calculated without spin–orbit coupling."]}, "run_times": ["structure search with the learned potential PET-MAD and D3 (100 atoms): 148 s on 16 vCPUs (AMD EPYC).", "r²SCAN+rVV10 relaxation of a slab in our DFT code, 7 runs (40 to 100 atoms): 23 to 184 s each on 16 vCPUs (AMD EPYC, Intel Xeon).", "r²SCAN+rVV10 single point of a slab in our DFT code, 3 runs (100 atoms): 407 to 565 s each on 60 vCPUs (AMD EPYC).", "r²SCAN+rVV10 single point of a slab in our DFT code, 4 runs (40 to 60 atoms): 104 to 124 s each on 16 vCPUs (AMD EPYC, Intel Xeon)."]}